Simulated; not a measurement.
{"formula": "ZnMn2O4", "space_group": "I4_1/amd", "property": "relaxed structure and ground state", "method": {"name": "LAK", "program": "VASP 6.6.1", "in_general": "The crystal is relaxed with density functional theory in VASP, a plane-wave PAW code, using LAK, a meta-GGA functional, with spin. DFT starts from a learned potential's guess (PET-MAD or PET-OMat) where that lies near the starting structure, and from the starting structure too where the guess goes far. A few collinear magnetic orders are tried wherever a moment survives, and the relaxation keeps the starting symmetry unless such an order lowers it. All this is at 0 K, for perfectly ordered crystals, without zero-point energy, spin–orbit coupling, a Hubbard U or long-range dispersion forces. VASP gives the energies, forces and stresses, and our own optimiser moves the atoms and the cell, with the stress corrected for the finite cutoff."}, "values": {"volume_Å3_per_atom": 11.11, "density_g_per_cm3": 5.11, "formation_energy_eV_per_atom": -2.082, "band_gap_eV": 1.4, "least_direct_gap_eV": 1.47, "magnetic_order": "antiferromagnetic", "net_spin_moment_μB_per_formula_unit": 0.0, "largest_atomic_spin_moment_μB": 3.31}, "structure": {"origin_choice": 2, "cell": {"a": 5.764, "c": 9.366}, "sites": [["Zn", "4a", 0, 0.75, 0.125], ["Mn", "8d", 0, 0, 0.5], ["O", "16h", 0, 0.0255, 0.2543]], "relaxed_in": "LAK", "starting_structure": "a measured one from the Crystallography Open Database", "before_relaxation": {"space_group": "I4_1/amd", "origin_choice": 2, "cell": {"a": 5.722, "c": 9.236}, "sites": [["Zn", "4a", 0, 0.75, 0.125], ["Mn", "8d", 0, 0, 0.5], ["O", "16h", 0, 0.023, 0.261]]}}, "measured": ["Measured at an unlisted temperature: a = 5.722 Å and c = 9.236 Å (Annales de Chimie, page 301, 1972; COD 9012842). The relaxed volume is 2.9% larger. In the measured cell, the relaxed fractional coordinates put every atom within 0.07 Å of its measured place."], "notes_on_the_results": {"notes": ["Relaxed ZnMn₂O₄: space group I4_1/amd, 14 atoms in the primitive cell, 11.11 Å³ per atom, 5.11 g/cm³", "Neighbours: Zn has 4 O at 2.00 Å [ZnO₄ tetrahedron, angles 105 to 112°]. Mn has 6 O (4 at 1.94 and 2 at 2.31 Å) [MnO₆ octahedron, uneven bonds, angles 84 to 96°]. O has 3 Mn (2 at 1.94 and 1 at 2.31 Å) and 1 Zn at 2.00 Å. The shortest Mn–Mn distance is 2.88 Å, Zn–Mn 3.43 Å and Zn–Zn 3.71 Å.", "Formation energy: −2.082 eV per atom, from hcp Zn (space group P6_3/mmc), antiferromagnetic δ-Mn (space group Im-3m, not its usual form) and O₂ molecules.", "Magnetism: antiferromagnetic, with no net moment. Spins are opposed in all of the Mn–Mn pairs at 2.88 Å and in half at 3.10 Å. The spins form alternating (110) layers, 2.0 Å apart. The moments within atomic spheres, whose radii are about 0.4 of each atom's shortest bond and so grow with it, are Mn ±3.31, O ±0.05 μB.", "This is the lowest state found from eight collinear starts. On the structure relaxed from parallel spins, rougher runs with fewer k-points give the states these energies in meV per Mn, by the share of Mn–Mn pairs that are opposed: this order (all at 2.89 Å, half at 3.11 Å and all at 5.50 Å), −50; all at 2.89 Å, half at 3.11 Å and none at 5.50 Å, −47; half at 2.89 Å, half at 3.11 Å and half at 5.50 Å, −27; half at 2.89 Å, 3/4 at 3.11 Å and half at 5.50 Å, −26; parallel, 0. With each relaxed and with the full k-points, this state lies 52 meV per Mn below parallel spins. In the rougher runs, another order has nearly this one's energy, and a gap in LAK that is about 0.3 eV narrower. The list leaves out further states, from −21 up.", "This order strains the crystal by up to 0.3%, which is averaged out in the structure above.", "Band gap (LAK): 1.40 eV, indirect, from a point near k = (0.36, 0.31, 0.44) to a point near k = (0.47, 0.47, 0.53). At their nearest, the two edges' k-points lie 0.30 Å⁻¹ apart. The least direct gap is 1.47 eV, at a point near k = (0.5, 0.5, 0.51). Here k is in the reciprocal axes of the conventional cell."]}, "run_times": {"this_calculation": ["VASP, LAK single point, 11 runs (spin-polarised): from 3.9 min (14 atoms, 32 k-points, light settings) to 16 min (28 atoms, 16 k-points, light settings) on 4 vCPUs (AMD EPYC), summing to 1.7 h.", "VASP, LAK single point (14 atoms, 5×5×5 k-mesh, spin-polarised): 5.8 min on 16 vCPUs (Intel Xeon).", "The learned potential PET-OMat, finite-difference Hessian to precondition DFT's relaxation, 3 runs (14 atoms): 12 to 14 s each on 4 vCPUs (AMD EPYC), summing to 38 s.", "VASP, LAK relaxation, 3 runs (14 atoms, spin-polarised, 3 steps): from 4.9 min (32 k-points) to 9.8 min (5×5×5 k-mesh) on 16 vCPUs (Intel Xeon), summing to 22 min.", "VASP, LAK single point with band energies (14 atoms, 5×5×5 k-mesh, bands at 285 k-points, spin-polarised): 21 min on 16 vCPUs (AMD EPYC).", "Together these used 20 vCPU-hours."]}}